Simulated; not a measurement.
{"formula": "Li3CePa2Se6", "space_group": "C2/m", "property": "magnetic ground state among collinear orders", "method": {"name": "r²SCAN", "program": "dft", "known_error": "On compounds of Ce, Yb and the actinides in our tests, it told rightly whether a magnet has a net moment or is an antiferromagnet in 29 of 41, and gave moments to 30 of 43 that have no magnetic order. Its competing phases and elements may have used any of our builds. Put on one zero, their energies agreed within 0.13 meV per atom in nine of ten, but about one magnetic run in fifty ended in another state."}, "notes": ["The moments are spins alone, and a site's is that within a sphere whose radius is about 0.4 of its atom's shortest bond.", "The values with spin–orbit coupling rest on a further run, with no atom moved and the spins started along c. All the others leave it out. A small change in Ce's spin doesn't show that the coupling matters little.", "Few compounds of Pa have been made, so a missing competing phase is likelier than usual.", "r²SCAN leaves the 4f electron of trivalent Ce at the Fermi level, which can make an insulator a metal. A partly filled 4f shell has several states in r²SCAN, and a calculation can end in one that is up to 0.1 eV per atom above the lowest.", "A partly filled 5f shell has several states in r²SCAN, and a calculation can end in one that is up to 0.1 eV per atom above the lowest, with another gap and another ranking of the magnetic orders.", "The moments on protactinium are the spins alone, without the orbital moment, which opposes the spin and is usually as large or larger. The real moments on protactinium, and their order, may be quite different, or they may vanish.", "r²SCAN puts the filled 5f levels of protactinium too high and the empty ones too low, which can close a gap.", "r²SCAN can give a metal moments that are too large, or that the real one lacks, and can choose the wrong order.", "The moment on Ce is the spin alone, without the orbital moment, which opposes the spin and is usually larger."], "caution": "Some of these results are doubtful; see the notes after them.", "structure": {"cell": {"a": 7.111, "b": 12.266, "c": 7.062, "beta": 109.47}, "sites": [["Li", "2a", 0, 0, 0], ["Li", "4g", 0, 0.3333, 0], ["Ce", "2d", 0, 0.5, 0.5], ["Pa", "4h", 0, 0.1606, 0.5], ["Se", "4i", 0.2521, 0, 0.7714], ["Se", "8j", 0.2446, 0.1731, 0.2426]], "relaxed_in": "r²SCAN", "starting_structure": "a calculated one from the Alexandria database"}, "values": {"magnetic_order": "antiferromagnetic", "kind_of_order_is_decided_in_this_method": true, "net_moment_μB_per_formula_unit": 0.0, "site_moments_μB": {"Ce": [1.17, -1.17], "Pa": [1.26, -1.26]}, "with_spin_orbit": {"sizes_of_spin_moments_μB": {"Ce": 1.16, "Pa": 1.14}}, "without_it_on_the_same_k_points": {"sizes_of_spin_moments_μB": {"Ce": 1.17, "Pa": 1.26}}, "list_of_orders": [{"order": "the ground state's order (spins opposed in none of the Pa–Pa pairs at 3.94 Å, none at 4.18 Å, all at 7.06 Å, none at 7.09 Å, half at 7.11 Å and none of the Ce–Pa pairs at 4.06 Å)", "energy_meV_per_magnetic_atom": -4.6}, {"order": "parallel spins", "energy_meV_per_magnetic_atom": 0}, {"order": "spins opposed in none of the Pa–Pa pairs at 3.94 Å, all at 4.18 Å, all at 7.06 Å, all at 7.09 Å, none at 7.11 Å and none of the Ce–Pa pairs at 4.06 Å", "energy_meV_per_magnetic_atom": 26}, {"order": "spins opposed in all of the Pa–Pa pairs at 3.94 Å, none at 4.18 Å, all at 7.06 Å, all at 7.09 Å, half at 7.11 Å and half of the Ce–Pa pairs at 4.06 Å", "energy_meV_per_magnetic_atom": 44}, {"order": "Ce opposed to Pa (spins opposed in none of the Pa–Pa pairs at 3.94 Å, none at 4.18 Å, none at 7.06 Å, none at 7.09 Å, none at 7.11 Å and all of the Ce–Pa pairs at 4.06 Å) (0.9 μB on Ce)", "energy_meV_per_magnetic_atom": 72}]}, "ground_state": {"method": "r²SCAN", "program": "dft", "energy_above_hull_meV_per_atom": 43}, "notes_on_the_results": {"notes": ["By their coarse meshes of k-points, the list's energies can be several meV off.", "Pa spins are parallel out to 4.18 Å, and opposed in all of the Pa–Pa pairs at 7.06 Å and in none at 7.09 Å. Ce spins are opposed in all of the Ce–Ce pairs at 7.06 Å and in none at 7.09 Å. The spins form alternating (001) layers, 6.7 Å apart.", "This is the lowest state found from 18 collinear starts. The list's distances and energies, per Ce or Pa atom, are from rougher runs with fewer k-points, on the structure relaxed from parallel spins. With the full k-points, and relaxed only where that promised a gain, this state lies 4.8 meV per Ce or Pa atom below parallel spins. Relaxing this order promised next to no gain, so its structure is the one to which the parallel start relaxed. The list leaves out further states, from +38 up.", "Spin–orbit coupling takes the ground state's density of states at the Fermi level from 0.33 to 0.40 per eV per atom."]}}